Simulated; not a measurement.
{"formula": "Pb2ZnSi2O7", "space_group": "P-42_1m", "property": "electric field gradients and quadrupole couplings", "method": {"name": "r²SCAN", "program": "dft", "known_error": "In our tests on 74 crystals, 83 quadrupole couplings of various elements lay typically 10% from the measured ones, and within 25% four times in five, though small ones can be far off."}, "notes": ["The gradients are for atoms at rest. Vzz is the tensor's principal value of largest size. A coupling is the size of eQVzz/h, for the isotope's tabulated quadrupole moment Q (Stone, IAEA, INDC(NDS)-0833, 2021). A site's number counts its element's sites in the structure's order.", "Spin–orbit coupling is left out, which can move the gradients at and beside Pb. In our tests it moved some heavy elements' by next to nothing, and Bi's in Bi₂Se₃ by over half.", "We haven't compared a gradient at Pb with measurement, so the known error doesn't cover it.", "The remaining notes are on the crystal's structure and ground state.", "The gap in r²SCAN is typically 20 to 30% too narrow, by our tests.", "With spin–orbit coupling a gap in r²SCAN is usually too narrow, so it needn't be nearer the real one than the gap without."], "caution": "Some of these results are doubtful; see the notes after them.", "values": {"sites": {"Pb": {"Vzz_1e21_V_per_m2": -23.8, "asymmetry": 0.59}, "Zn": {"Vzz_1e21_V_per_m2": 3.26, "asymmetry": 0.0, "Vzz_axis": "along c", "isotope": "67Zn", "quadrupole_coupling_size_MHz": 9.62, "highest_NQR_line_MHz": 2.89}, "Si": {"Vzz_1e21_V_per_m2": -2.47, "asymmetry": 0.99}, "O1": {"Vzz_1e21_V_per_m2": 8.2, "asymmetry": 0.05, "isotope": "17O", "quadrupole_coupling_size_MHz": 5.08, "highest_NQR_line_MHz": 1.52}, "O2": {"Vzz_1e21_V_per_m2": 4.68, "asymmetry": 0.34, "isotope": "17O", "quadrupole_coupling_size_MHz": 2.9, "highest_NQR_line_MHz": 0.85}, "O3": {"Vzz_1e21_V_per_m2": 3.86, "asymmetry": 0.9, "isotope": "17O", "quadrupole_coupling_size_MHz": 2.39, "highest_NQR_line_MHz": 0.642}}}, "structure": {"cell": {"a": 8.028, "c": 5.291}, "sites": [["Pb", "4e", 0.1732, 0.6732, 0.4945], ["Zn", "2a", 0, 0, 0], ["Si", "4e", 0.3573, 0.8573, 0.0471], ["O", "2c", 0, 0.5, 0.8959], ["O", "4e", 0.337, 0.837, 0.7473], ["O", "8f", 0.0816, 0.1897, 0.8022]], "relaxed_in": "r²SCAN", "starting_structure": "a guess, made by putting other elements into another crystal's structure, and relaxing or resizing it with learned potentials"}, "ground_state": {"method": "r²SCAN", "program": "dft", "energy_above_hull_meV_per_atom": 1, "magnetic_order": "none"}, "notes_on_the_results": {"notes": ["Where the asymmetry is near 1, Vzz's sign and axis say little."]}, "run_times": {"this_property": ["r²SCAN single point with electric field gradients (24 atoms, 175 k-points): 50 s on 4 vCPUs (Intel Xeon)."]}}